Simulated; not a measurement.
{"formula": "NaZr2V3O12", "space_group": "R-3c", "property": "spin–orbit splittings at the band edges", "method": {"name": "r²SCAN with spin–orbit coupling", "program": "dft", "known_error": "In our tests on 11 semiconductors with no atom heavier than tellurium, r²SCAN's split-off energies were typically 5% under the measured ones (in Carrier and Wei, arXiv:cond-mat/0403409), while its gaps are usually too narrow, and its spin splittings have had only one test against measurement (Sakano et al., arXiv:1205.3005)."}, "notes": ["The bands, and so the gap, were made self-consistent with spin–orbit coupling, with no atom moved.", "The crystal has an inversion, which with time reversal keeps every level twofold, so no band's spins are split.", "Coordinates of k are in the reciprocal axes of the conventional cell.", "The remaining notes are on the crystal's structure and ground state.", "In a chromate or an alkali metal's vanadate, the gap in r²SCAN can be too wide, as four were by 15 to 23% in our tests."], "structure": {"cell": {"a": 9.334, "c": 23.15}, "sites": [["Na", "6b", 0, 0, 0], ["Zr", "12c", 0, 0, 0.141], ["V", "18e", 0.2901, 0, 0.25], ["O", "36f", 0.0049, 0.1873, 0.19], ["O", "36f", 0.0225, 0.1838, 0.9169]], "relaxed_in": "r²SCAN", "starting_structure": "a guess, made by putting other elements into another crystal's structure, and relaxing or resizing it with learned potentials"}, "values": {"r²SCAN_gap_without_the_coupling_eV": 3.32, "r²SCAN_gap_with_the_coupling_eV": 3.32, "valence_top_at": "Γ", "conduction_bottom_at": "near k = (0.44, 0.02, 0.67)", "valence_spin_splitting_meV": 0, "valence_spin_splitting_coefficient_α_eV_Å": 0, "conduction_spin_splitting_meV": 0, "conduction_spin_splitting_coefficient_α_eV_Å": 0}, "ground_state": {"method": "r²SCAN", "program": "dft", "energy_above_hull_meV_per_atom": 0, "magnetic_order": "none"}, "notes_on_the_results": {"notes": ["Without the coupling, neither edge is a threefold level that lies clear of the other bands, so no split-off energy is given."]}, "run_times": {"this_property": ["r²SCAN+SOC single point with band energies (36 atoms, 16 k-points, with a search for the band edges over many further k-points): 29 s on 16 vCPUs (Intel Xeon)."]}}